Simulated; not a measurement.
{"formula": "VPtGa", "space_group": "Cmmm", "property": "plasma frequency and Fermi velocity", "method": {"name": "r²SCAN", "program": "The DFT code and BoltzTraP2 26.3.1", "known_error": "In our tests on 28 metals, its plasma frequencies missed the measured ones by 13% in the median and were mostly too high, most of all in the magnets Fe and FeSn, at 1.7 and 2.6 times the measured."}, "notes": ["BoltzTraP2 interpolated the bands from 1652 irreducible k-points. The sums over the Fermi surface are at 300 K, without spin–orbit coupling. The plasma frequency is Drude's, unscreened. All electrons are taken to have one mean free path λ, which isn't calculated. Correlations that make electrons heavier are left out.", "These are the figures of the magnetic order that is given, and can change much with that order.", "The remaining notes are on the crystal's structure and ground state.", "r²SCAN can give a metal moments that are too large, or that the real one lacks, and can choose the wrong order.", "r²SCAN's large moments on V made several metals' volumes over 5% too large in our tests."], "caution": "The crystal's structure or ground state is in some doubt; see the notes after the results.", "values": {"plasma_frequency_eV": 4.66, "rms_fermi_velocity_1e5_m_per_s": 5.24, "resistivity_times_mean_free_path_1e-16_ohm_m2": 13.7, "lowest_plasma_frequency_eV": 3.15, "highest_plasma_frequency_eV": 5.43, "resistivity_times_mean_free_path_along_best_axis_1e-16_ohm_m2": 11.0, "resistivity_times_mean_free_path_along_worst_axis_1e-16_ohm_m2": 22.8, "spin_polarisation_of_current_percent": -12}, "structure": {"cell": {"a": 3.981, "b": 12.558, "c": 3.471}, "sites": [["V", "2a", 0, 0, 0], ["V", "2c", 0.5, 0, 0.5], ["Pt", "4i", 0, 0.3326, 0], ["Ga", "4j", 0, 0.161, 0.5]], "relaxed_in": "r²SCAN", "starting_structure": "a calculated one from the Alexandria database"}, "ground_state": {"method": "r²SCAN", "program": "dft", "energy_above_hull_meV_per_atom": 60, "magnetic_order": "ferrimagnetic"}, "notes_on_the_results": {"notes": ["The plasma frequency is 5.43 eV along c, 5.08 along a and 3.15 along b, with a root mean square of 4.66.", "The resistivity times λ is 11.0 × 10⁻¹⁶ Ω m² along c, 11.8 along a and 22.8 along b, with a harmonic mean of 13.7.", "The mean plasma frequency is 3.10 eV for the majority spin and 3.49 eV for the minority spin, which add in squares. In these sums the two spins have 0.11 and 0.32 states per eV and atom, with root-mean-square velocities of 6.82 and 4.56 × 10⁵ m/s. With one relaxation time, the current's spin polarisation is 12%, in favour of the minority spin.", "The remaining notes are on the crystal's structure and ground state.", "The crystal's relaxation moved far from the starting structure.", "The crystal's relaxation began in space group C2/m with 6 atoms in the primitive cell, and ended within 0.03 Å of the higher symmetry of space group Cmmm.", "The crystal lies 60 meV per atom above another structure of this formula, one built by analogy with a form of MnPtGa, in space group P6_3/mmc."]}, "run_times": {"this_property": ["r²SCAN single point with band energies, 6 runs (6 atoms, 1,080 k-points, spin-polarised): from 14 s (bands at 320 k-points) to 42 s (bands at 238 k-points) on 16 vCPUs, summing to 2.6 min.", "BoltzTraP2, band interpolation and Boltzmann transport, 3 runs (6 atoms, 10 bands): from 14 s (238 irreducible k-points) to 43 s (1,652 irreducible k-points) on 4 vCPUs (Intel Xeon), summing to 75 s.", "Together these used 46 vCPU-minutes."]}}